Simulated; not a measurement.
{"formula": "Ni(OH)2", "space_group": "P-3m1", "property": "one free layer's structure and bands, and the energy to peel it off the crystal", "method": {"name": "r²SCAN+U+rVV10 (U = 2.4 eV on Ni), with HSE06 for the gap that is marked so", "program": "dft", "known_error": "Layers with moments or a Hubbard U are all but untested against measurement, and in our tests of r²SCAN+rVV10 on others its exfoliation energies lay within the wide scatter of measurements for three crystals and 35% under the one measurement for a fourth, the gaps of 11 monolayers were on average a fifth narrower than tunnelling spectra give on a substrate (which itself narrows them), and the ionisation energies of three dichalcogenides were within 0.15 eV of the usual values on a substrate, so that with the narrow gaps their affinities came out 0.4 to 0.6 eV too large, while wide-gap BN's ionisation energy was 1.5 eV too small. Those tests were all without HSE06."}, "notes": ["The layer's gap and levels depend on the Hubbard U, and on the program: in our tests on three such layers, two programs' gaps differed by 0.03 to 0.5 eV.", "The layer's values leave out spin–orbit coupling.", "The free layer keeps the order of spins that it has within the crystal, though the crystal as a whole is antiferromagnetic, and no other was tried.", "The shortest contact between the crystal's layers is H–H.", "The layer was relaxed with about 14 Å of vacuum between its images, keeping its symmetry, and wasn't tested for distortions or unstable vibrations. Its cell is converged to about 0.3% by its stress, with any steps made between relaxations in fixed cells.", "The space group and the ground state are the bulk crystal's, as are the sizes of the errors in the later notes, though their warnings about the method hold for the layer too.", "The remaining notes are on the crystal's structure and ground state.", "In our tests on oxides of divalent Mn or Ni, the gap in r²SCAN with a U was mostly too narrow, by up to 1.8 eV.", "r²SCAN+U+rVV10 can choose the wrong magnetic order, or give one to a crystal that really has none."], "caution": "Some of these results are doubtful; see the notes after them.", "values": {"exfoliation_energy_meV_per_Å2": 41.1, "exfoliation_energy_meV_per_atom": 70, "layer_band_gap_eV": 2.45, "layer_gap_is_direct": true, "layer_valence_top_at": "Γ", "layer_conduction_bottom_at": "Γ", "layer_band_gap_hse06_eV": 3.14, "layer_ionisation_energy_eV": 3.43, "layer_electron_affinity_eV": 0.97, "layer_magnetic_order": "ferromagnetic", "layer_net_moment_μB_per_formula_unit": 2.0, "layer_thickness_between_outermost_nuclei_Å": 3.95, "layer_strain_when_freed_percent": -0.5, "layer_spacing_in_the_crystal_Å": 4.47, "shortest_contact_between_layers_Å": 1.88}, "structure": {"free_layer": {"layer_group_in_its_standard_setting": "p-3m1", "cell": {"a": 3.108, "b": 3.108, "gamma": 120.0}, "columns": ["element", "x", "y", "height_Å", "moment_within_its_sphere_μB"], "atoms": [["Ni", 0.0, 0.0, 0.0, 1.72], ["O", 0.3333, 0.6667, -1.015, 0.05], ["O", 0.6667, 0.3333, 1.015, 0.05], ["H", 0.3333, 0.6667, -1.973, 0.0], ["H", 0.6667, 0.3333, 1.973, 0.0]], "relaxed_in": "r²SCAN+U+rVV10 (U = 2.4 eV on Ni)"}, "bulk_crystal": {"cell": {"a": 3.124, "c": 4.474}, "sites": [["Ni", "1a", 0, 0, 0], ["O", "2d", "1/3", "2/3", 0.2267], ["H", "2d", "1/3", "2/3", 0.4421]], "relaxed_in": "r²SCAN+U+rVV10 (U = 2.4 eV on Ni)", "starting_structure": "a calculated one from the Materials Project"}}, "ground_state": {"method": "r²SCAN+U+rVV10", "program": "dft", "energy_above_hull_meV_per_atom": 0, "magnetic_order": "antiferromagnetic"}, "notes_on_the_results": {"notes": ["In our tests on Mg(OH)₂ and LiOH, two hydroxides whose layers, like these, form no hydrogen bonds, r²SCAN+rVV10 gave about twice the RPA's exfoliation energy.", "Where the edges lie is less sure than the gap, since other valleys may come close.", "In HSE06, by the DFT code, at the same positions and without spin–orbit coupling, the layer's gap is 3.14 eV. The crystal's gap in HSE06 is 4.87 eV.", "The lowest empty level lies so near the vacuum's that it may be a diffuse state, which spreads out from the layer's faces. Its depth, and so the gap and the affinity, can depend much on the functional."]}, "run_times": {"this_property": ["r²SCAN+U+rVV10 single point, 6 runs (spin-polarised): from 6 s to 17 s (both of those: 10 atoms, 192 k-points) on 4 vCPUs (AMD EPYC), summing to 62 s.", "r²SCAN+U+rVV10 single point (10 atoms, 192 k-points, spin-polarised): 10 s on 16 vCPUs (AMD EPYC).", "r²SCAN+U+rVV10 relaxation in a fixed cell, 3 runs (5 atoms, 64 k-points, spin-polarised, cell with vacuum): from 7 s (4 steps) to 9 s (5 steps) on 4 vCPUs (AMD EPYC), summing to 24 s.", "r²SCAN+U+rVV10 relaxation in a fixed cell (10 atoms, 192 k-points, spin-polarised, 4 steps): 10 s on 16 vCPUs (AMD EPYC).", "r²SCAN+U+rVV10 single point with band energies, 2 runs (5 atoms, 64 k-points, spin-polarised, cell with vacuum): 8 s (bands at 8 k-points) and 13 s (bands at 72 k-points) on 4 vCPUs (AMD EPYC).", "HSE06 single point with band energies, 2 runs (spin-polarised): 8 s (10 atoms, 72 k-points, bands at 1 k-point) and 15 s (5 atoms, 98 k-points, bands at 2 k-points, cell with vacuum) on 16 vCPUs (AMD EPYC).", "Together these used 19 vCPU-minutes."]}}